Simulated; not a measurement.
{"formula": "Fr2NiBr5", "space_group": "I4mm", "property": "Bader charges", "method": {"name": "r²SCAN+U+rVV10 (U = 2.4 eV on Ni), with Bader's analysis of the density", "program": "our DFT code", "known_error": "In our tests on over 100 crystals, our DFT code's and VASP's mean charges of an element differed by 0.01 e in the median, and by about 0.3 e at most, in perchlorates, where our DFT code's match a calculation with all the electrons."}, "notes": ["Sites are numbered by element in the order of the structure's list, and are given only where an element's atoms differ by 0.05 e or more.", "A Bader charge is not an oxidation state: in a salt it's usually smaller, and in an alloy it also counts how the atoms share the space.", "Our own script averages the atoms' charges, and gives any maximum of the density on a bond between two like atoms of a non-metal or metalloid to those atoms.", "The values leave out spin–orbit coupling.", "The remaining notes are on the crystal's structure and ground state.", "Nearly all the compounds of Fr from which the hull is built are copies of like elements' compounds, so a missing competing phase is likelier than usual.", "In our tests on five chlorides and bromides, the gap in r²SCAN with a U was up to 1.5 eV too narrow.", "With spin–orbit coupling a gap in r²SCAN+U+rVV10 is usually too narrow, so it needn't be nearer the real one than the gap without.", "r²SCAN+U+rVV10 can choose the wrong magnetic order, or give one to a crystal that really has none."], "structure": {"cell": {"a": 7.588, "c": 10.429}, "sites": [["Fr", "4b", 0, 0.5, 0], ["Ni", "2a", 0, 0, 0.2153], ["Br", "2a", 0, 0, 0.9782], ["Br", "8c", 0.2221, 0.2221, 0.2513]], "relaxed_in": "r²SCAN+U+rVV10 (U = 2.4 eV on Ni)", "starting_structure": "a guess, made by putting other elements into another crystal's structure, with its cell estimated from like compounds, by learned potentials and a fit to DFT's volumes"}, "values": {"mean_charges_e": {"Fr": 0.86, "Ni": 0.94, "Br": -0.53}, "charges_of_unlike_sites_e": {"Br1": -0.59, "Br2": -0.52}, "mean_basin_volumes_Å3": {"Fr": 41.5, "Ni": 12.1, "Br": 37.0}}, "ground_state": {"method": "r²SCAN+U+rVV10", "program": "our DFT code", "energy_above_hull_meV_per_atom": 106, "magnetic_order": "ferromagnetic"}, "notes_on_the_results": {"notes": ["The basins leave out 7% of the cell, where the density is under 0.001 electrons per bohr³."]}, "run_times": {"this_property": ["Our DFT code, r²SCAN+U+rVV10 single point with Bader charges (8 atoms, 256 k-points, spin-polarised): 91 s on 16 vCPUs (Intel Xeon)."]}}